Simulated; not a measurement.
{"formula": "VFePd4", "space_group": "P4/mmm", "property": "magnetic moments under pressure", "method": {"name": "r²SCAN, from cells of slightly less and more volume with the shape and atoms relaxed, at 0 K", "program": "dft", "known_error": "In our tests of r²SCAN on three strongly magnetic metals, the net moment's fall with pressure was within 12% of the measured one in two of them, but three times too small in YFe₂, and in 29 crystals whose d ln m/d ln V was 1 or more, another meta-GGA found no magnetic order in half, and typically differed by a factor of two in the rest."}, "notes": ["The remaining notes are on the crystal's structure and ground state.", "r²SCAN puts the magnetic metals Cr, Fe and Co too low in energy beside many of their compounds, so one that has been made can seem unstable, most of all where that element is among its competing phases.", "r²SCAN can give a metal moments that are too large, or that the real one lacks, and can choose the wrong order."], "caution": "The crystal's structure or ground state is in some doubt; see the notes after the results.", "values": {"log_moment_slope_with_log_volume": 0.73, "hydrostatic_bulk_modulus_GPa": 172}, "structure": {"cell": {"a": 2.752, "c": 11.384}, "sites": [["V", "1a", 0, 0, 0], ["Fe", "1d", 0.5, 0.5, 0.5], ["Pd", "2g", 0, 0, 0.344], ["Pd", "2h", 0.5, 0.5, 0.1616]], "relaxed_in": "r²SCAN", "starting_structure": "a calculated one from the Alexandria database"}, "ground_state": {"method": "r²SCAN", "program": "dft", "energy_above_hull_meV_per_atom": 32, "magnetic_order": "antiferromagnetic"}, "notes_on_the_results": {"notes": ["With 2% less and more volume (steps of 0.02 in ln V), and the shape and atoms relaxed, in the same magnetic order, the pressure changes by +3.62 and −3.25 GPa, which is a bulk modulus of 172 GPa. Each 1% of volume changes a by 0.34% and c by 0.32%.", "The integral of the spin density's size, which is 1.03 μB per atom, changes by −1.51% when squeezed and by +1.41% when stretched, so d ln m/d ln V is 0.73.", "The remaining notes are on the crystal's structure and ground state.", "In its magnetic order, a distortion strains the crystal by up to 0.4%, which is averaged out in the structure that is given."]}, "run_times": {"this_property": ["r²SCAN relaxation in a fixed cell, 8 runs (24 atoms, 288 k-points, spin-polarised): from 80 s (1 step) to 4.0 min (3 steps) on 16 vCPUs (Intel Xeon), summing to 19 min."]}}